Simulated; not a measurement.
{"formula": "CaLaMg4Ir2", "space_group": "Amm2", "property": "Bader charges", "method": {"name": "r²SCAN, with Bader's analysis of the density", "program": "our DFT code", "known_error": "In our tests on over 100 crystals, our DFT code's and VASP's mean charges of an element differed by 0.01 e in the median, and by about 0.3 e at most, in perchlorates, where our DFT code's match a calculation with all the electrons."}, "notes": ["Sites are numbered by element in the order of the structure's list, and are given only where an element's atoms differ by 0.05 e or more.", "A Bader charge is not an oxidation state: in a salt it's usually smaller, and in an alloy it also counts how the atoms share the space.", "Our own script averages the atoms' charges, and gives any maximum of the density on a bond between two like atoms of a non-metal or metalloid to those atoms.", "Electrons between the atoms, as in an electride, count as an atom's unless the density has a maximum there.", "The values leave out spin–orbit coupling."], "structure": {"cell": {"a": 8.236, "b": 4.264, "c": 10.278}, "sites": [["Ca", "2a", 0, 0, 0], ["La", "2b", 0.5, 0, 0.1112], ["Mg", "4c", 0.1832, 0, 0.7182], ["Mg", "4c", 0.3042, 0, 0.3919], ["Ir", "2a", 0, 0, 0.2878], ["Ir", "2b", 0.5, 0, 0.8201]], "relaxed_in": "r²SCAN", "starting_structure": "a calculated one from the Open Quantum Materials Database"}, "values": {"mean_charges_e": {"Ca": 1.31, "La": 1.22, "Mg": 1.18, "Ir": -3.62}, "charges_of_unlike_sites_e": {"Mg1": 1.22, "Mg2": 1.14, "Ir1": -3.8, "Ir2": -3.44}, "mean_basin_volumes_Å3": {"Ca": 15.3, "La": 25.9, "Mg": 11.2, "Ir": 47.3}}, "ground_state": {"method": "r²SCAN", "program": "our DFT code", "energy_above_hull_meV_per_atom": 21, "magnetic_order": "none"}, "run_times": {"this_property": ["Our DFT code, r²SCAN single point with Bader charges (8 atoms, 480 k-points): 50 s on 4 vCPUs (AMD EPYC)."]}}